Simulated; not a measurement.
{"material": "amorphous SiO₂/largely crystalline HfO₂ with an oxide layer of 50% La and 50% Tm", "family": "dipole layers between amorphous silica and largely crystalline hafnia", "design": {"dopant": "La", "codopant": "Tm", "share": 50}, "added_cations_1e14_per_cm2": {"La": 3.63, "Tm": 3.63}, "method": "Learned potentials made this structure. NEP89 quenched the two films, and PET-MAD relaxed them, and then, with every mass set to 25 u, melted the middle of the stack at 5000 K, held it at 3200 K for 4.5 ps, cooled it to 1400 K in 9 ps and then to 100 K, and relaxed it. r²SCAN in our DFT code at 500 eV (PAW, Γ point, dipole correction) then relaxed it for up to 12 steps, towards 0.12 eV/Å. Atoms tagged 0 stayed where the potentials put them, and those tagged 2 moved as one body. The undoped stacks' and crystalline oxides' values were calculated beforehand in our DFT code, with the same PAW files. A threshold shift is the vacuum step of a blank, which is the same stack with a layer of HfO₂, less this stack's. The learned potential is poor for open 4f shells, so it melted Lu in place of Tm, and only the DFT relaxation tells the two apart. There Tm is trivalent, with its 4f electrons held in the core, so their levels are left out of the gap.", "check_against_measurements": "This method missed its check: for six elements, differences between mean shifts were 0.32 V off, where 0.25 was allowed and predicting no change gives 0.44. That supports a large change's direction, and not its size. The other quantities are unchecked. No measured shift was compared for Tm.", "limits": "There is no silicon channel, gate metal or fixed charge, and the layer was put at the interface by hand. The potentials have no explicit long-range electrostatics. PET-MAD's energies favour large dipoles more than r²SCAN's do, so it probably exaggerates differences between layers. The slab's free faces can set its gap. The melt's height is fixed by an assumed volume for each oxide, which the added thickness mostly repeats.", "note": "This is one small glass. Its step scatters from glass to glass by 0.6 to 1.2 V, depending on the layer, so only the mean of many is a prediction. A state's shares are as our DFT code divides it among the atoms, and another division would give other shares.", "caution": "Some of these results are doubtful; see the notes after them.", "zero_of_the_shifts": "The blank only adds HfO₂ to HfO₂, which should shift nothing, yet its vacuum step lies 0.26 ± 0.05 V from that of the stack with no layer, for an unknown cause. So the zero of these shifts is unsure by about that much, and those from the blank were mostly more negative than the measured ones.", "threshold_shift_of_all_cells_V": {"mean": -0.441, "standard_error": 0.075, "cells": 128, "mean_from_the_stack_with_no_layer": -0.177}, "r2SCAN": {"vacuum_step_hafnia_less_silica_eV": -0.678, "slab_gap_eV": 3.98, "highest_filled_state_shares": {"Si": 0.0, "O": 0.95, "Hf": 0.03, "La": 0.02, "Tm": 0.0}, "lowest_empty_state_shares": {"Si": 0.0, "O": 0.46, "Hf": 0.52, "La": 0.01, "Tm": 0.01}, "threshold_shift_V": -0.862, "largest_force_left_eV_per_angstrom": 0.082, "dopants": {"La": {"effective_coordination_number": 5.29, "oxygen_bond_angstrom": 2.417, "share_of_its_oxygens_on_Si": 0.32, "share_of_its_oxygens_on_Hf": 0.68}, "Tm": {"effective_coordination_number": 5.22, "oxygen_bond_angstrom": 2.206, "share_of_its_oxygens_on_Si": 0.44, "share_of_its_oxygens_on_Hf": 0.56}}, "Si_O_Si_bridges": 42, "oxygens_on_one_Si": 12, "O_O_bonds": 0}, "structure_from_the_learned_potentials": {"cell_angstrom": [10.5, 10.5, 30.0], "elements": "Si O Si O O O O Si Si Si O Si Si O O O O O Si O O O Si Si O O Si O O Si Si O Si O O O O O Si O O Si O O O O O Si Si O O O O Si Si O O O O O O Si Si O O O O Si O Si O O O Hf Hf O Hf Hf O Hf Hf O O O O O O O O O Hf Hf Hf O O O O O O O Hf Hf Hf Hf O O O O Hf O O O Hf O O Hf O O O O O Hf O O O O O Hf O O O O Hf O Hf Hf Hf Hf O O O O O Hf O O La O O O O O O Tm Tm La O Tm O Tm O La La O", "tags": "11111001000011011001110101010110000100111000010100101100000111001011101122211121121121111122211112121112121211111212221211212212111211111211122111111111111111111111", "positions_angstrom": [[6.59, 6.399, 10.051], [1.718, 9.093, 11.928], [1.554, 4.608, 10.895], [4.401, 5.479, 14.304], [7.111, 0.766, 9.729], [4.228, 0.771, 6.288], [3.615, 0.023, 8.643], [3.6, 5.957, 9.766], [8.544, 1.323, 6.404], [1.654, 8.799, 6.909], [7.317, 7.693, 6.386], [6.32, 3.353, 6.44], [8.904, 9.578, 12.132], [7.163, 3.352, 10.261], [10.498, 6.438, 8.83], [9.056, 0.241, 13.311], [1.206, 3.595, 12.13], [3.289, 8.769, 6.739], [4.272, 9.977, 7.258], [7.479, 5.745, 11.203], [9.155, 3.929, 11.832], [2.996, 7.398, 10.015], [1.027, 1.058, 6.12], [6.346, 2.201, 9.49], [3.034, 5.487, 8.305], [4.98, 1.906, 10.357], [7.544, 6.204, 7.028], [6.707, 3.901, 12.917], [8.376, 9.32, 8.269], [4.83, 0.848, 11.605], [10.335, 3.985, 12.929], [3.107, 3.1, 7.414], [0.102, 6.146, 7.25], [7.594, 2.522, 5.856], [7.888, 10.376, 5.988], [10.492, 9.38, 17.648], [9.104, 5.886, 6.721], [1.35, 9.315, 8.45], [4.293, 7.074, 14.156], [9.26, 10.161, 10.583], [5.192, 7.741, 12.918], [2.081, 4.222, 7.95], [1.308, 1.248, 7.725], [0.946, 4.78, 6.942], [2.177, 1.953, 5.341], [1.564, 0.66, 10.302], [8.712, 1.345, 8.049], [10.29, 1.178, 13.932], [7.343, 9.203, 6.989], [6.665, 4.953, 6.448], [4.996, 7.677, 15.544], [1.139, 9.95, 5.861], [5.7, 1.254, 12.884], [5.922, 8.629, 11.784], [8.544, 0.18, 9.173], [5.803, 9.532, 7.38], [6.145, 2.661, 7.919], [0.892, 7.412, 6.6], [7.179, 6.339, 8.607], [0.219, 0.848, 15.434], [1.327, 3.91, 9.421], [1.899, 0.171, 11.843], [2.012, 0.276, 8.837], [4.918, 3.121, 5.604], [3.157, 4.859, 10.946], [10.025, 1.533, 5.76], [0.934, 0.951, 12.858], [7.57, 4.177, 11.604], [5.168, 5.711, 9.913], [3.613, 2.255, 6.114], [6.44, 7.941, 10.451], [10.424, 5.342, 13.784], [2.035, 9.712, 22.81], [9.041, 8.041, 23.94], [0.302, 5.604, 22.332], [0.729, 5.78, 20.296], [8.972, 2.775, 21.702], [6.823, 7.622, 16.684], [9.05, 4.615, 22.837], [7.802, 5.067, 18.436], [5.451, 7.308, 19.82], [7.292, 6.796, 24.068], [5.098, 0.326, 15.848], [7.253, 3.724, 21.448], [5.539, 1.649, 23.514], [2.696, 7.392, 14.019], [8.504, 7.621, 18.29], [4.952, 0.286, 18.559], [9.82, 5.437, 17.958], [5.864, 5.962, 18.284], [3.782, 0.314, 23.347], [7.283, 0.313, 23.358], [5.538, 8.05, 23.933], [1.559, 4.008, 17.517], [5.448, 3.244, 15.489], [8.852, 10.176, 19.733], [5.769, 8.463, 18.098], [3.793, 9.236, 24.65], [5.644, 2.129, 19.917], [9.042, 1.645, 23.53], [0.362, 0.145, 19.39], [10.428, 7.394, 17.266], [3.686, 1.609, 19.426], [3.802, 5.608, 22.33], [3.778, 6.111, 20.369], [2.04, 1.649, 23.512], [7.422, 6.234, 20.341], [2.03, 7.142, 22.133], [0.376, 4.088, 19.169], [3.646, 1.118, 21.468], [7.388, 1.174, 21.509], [1.803, 7.184, 17.972], [2.051, 2.754, 21.838], [5.552, 4.622, 22.827], [8.977, 3.625, 19.65], [0.28, 0.311, 23.357], [5.532, 7.141, 22.128], [3.791, 6.794, 24.071], [7.736, 5.891, 16.357], [0.287, 9.231, 24.658], [3.977, 2.609, 17.682], [6.762, 0.287, 19.712], [7.281, 9.234, 24.658], [6.811, 8.852, 20.439], [2.051, 4.619, 22.829], [0.292, 6.79, 24.077], [3.807, 3.645, 21.369], [7.306, 5.606, 22.33], [0.281, 3.631, 21.444], [2.277, 0.384, 18.413], [7.379, 0.839, 17.965], [5.54, 9.714, 22.798], [5.848, 1.834, 17.004], [0.386, 8.597, 20.162], [0.739, 7.193, 13.494], [8.734, 8.191, 20.23], [5.557, 2.777, 21.837], [2.037, 8.044, 23.939], [3.294, 0.984, 12.149], [7.652, 1.537, 15.498], [0.282, 1.019, 21.386], [9.044, 7.138, 22.132], [9.035, 9.708, 22.812], [2.081, 7.406, 20.008], [7.291, 9.29, 12.454], [7.743, 9.14, 15.793], [3.705, 4.685, 16.669], [7.134, 3.495, 17.474], [2.705, 3.118, 15.201], [3.7, 8.507, 19.622], [9.797, 8.264, 12.36], [4.974, 9.795, 11.245], [0.142, 7.586, 15.307], [1.656, 2.049, 16.798], [6.671, 0.06, 14.455], [7.658, 3.908, 15.12], [0.91, 6.036, 11.428], [0.946, 7.772, 10.19], [10.35, 1.599, 18.094], [9.038, 0.256, 16.796], [9.906, 2.777, 13.962], [3.745, 9.241, 17.303], [4.188, 3.278, 13.51], [1.895, 2.619, 19.778]]}, "structure_after_r2SCAN": {"cell_angstrom": [10.5, 10.5, 30.0], "elements": "Si O Si O O O O Si Si Si O Si Si O O O O O Si O O O Si Si O O Si O O Si Si O Si O O O O O Si O O Si O O O O O Si Si O O O O Si Si O O O O O O Si Si O O O O Si O Si O O O Hf Hf O Hf Hf O Hf Hf O O O O O O O O O Hf Hf Hf O O O O O O O Hf Hf Hf Hf O O O O Hf O O O Hf O O Hf O O O O O Hf O O O O O Hf O O O O Hf O Hf Hf Hf Hf O O O O O Hf O O La O O O O O O Tm Tm La O Tm O Tm O La La O", "tags": "11111001000011011001110101010110000100111000010100101100000111001011101122211121121121111122211112121112121211111212221211212212111211111211122111111111111111111111", "positions_angstrom": [[6.551, 6.443, 10.028], [1.674, 9.14, 11.897], [1.52, 4.622, 10.874], [4.322, 5.576, 14.184], [7.119, 0.791, 9.737], [4.228, 0.771, 6.288], [3.615, 0.023, 8.643], [3.568, 5.98, 9.767], [8.544, 1.323, 6.404], [1.654, 8.799, 6.909], [7.317, 7.693, 6.386], [6.32, 3.353, 6.44], [8.859, 9.589, 12.087], [7.168, 3.405, 10.21], [10.498, 6.438, 8.83], [9.0, 0.265, 13.241], [1.17, 3.604, 12.098], [3.289, 8.769, 6.739], [4.272, 9.977, 7.258], [7.455, 5.823, 11.183], [9.139, 4.018, 11.782], [2.938, 7.412, 9.998], [1.027, 1.058, 6.12], [6.352, 2.227, 9.484], [3.034, 5.487, 8.305], [4.949, 1.958, 10.289], [7.544, 6.204, 7.028], [6.65, 3.961, 12.825], [8.376, 9.32, 8.269], [4.784, 0.904, 11.532], [10.306, 4.019, 12.893], [3.107, 3.1, 7.414], [0.102, 6.146, 7.25], [7.594, 2.522, 5.856], [7.888, 10.376, 5.988], [10.383, 9.466, 17.501], [9.104, 5.886, 6.721], [1.35, 9.315, 8.45], [4.216, 7.168, 14.066], [9.271, 10.168, 10.56], [5.108, 7.829, 12.827], [2.081, 4.222, 7.95], [1.308, 1.248, 7.725], [0.946, 4.78, 6.942], [2.177, 1.953, 5.341], [1.534, 0.7, 10.274], [8.712, 1.345, 8.049], [10.217, 1.215, 13.854], [7.343, 9.203, 6.989], [6.665, 4.953, 6.448], [4.907, 7.783, 15.443], [1.139, 9.95, 5.861], [5.668, 1.324, 12.785], [5.861, 8.69, 11.694], [8.544, 0.18, 9.173], [5.803, 9.532, 7.38], [6.145, 2.661, 7.919], [0.892, 7.412, 6.6], [7.179, 6.339, 8.607], [0.127, 0.888, 15.353], [1.322, 3.903, 9.408], [1.86, 0.214, 11.813], [2.012, 0.276, 8.837], [4.918, 3.121, 5.604], [3.124, 4.877, 10.94], [10.025, 1.533, 5.76], [0.887, 0.997, 12.807], [7.554, 4.244, 11.548], [5.138, 5.738, 9.908], [3.613, 2.255, 6.114], [6.37, 7.993, 10.363], [10.416, 5.357, 13.77], [1.893, 9.812, 22.628], [8.899, 8.14, 23.758], [0.16, 5.704, 22.15], [0.617, 5.87, 20.116], [8.82, 2.884, 21.522], [6.727, 7.723, 16.585], [8.908, 4.714, 22.655], [7.678, 5.182, 18.289], [5.33, 7.434, 19.673], [7.15, 6.895, 23.886], [4.978, 0.419, 15.708], [7.105, 3.829, 21.273], [5.397, 1.748, 23.332], [2.62, 7.49, 13.981], [8.383, 7.708, 18.152], [4.822, 0.404, 18.407], [9.696, 5.534, 17.816], [5.742, 6.126, 18.101], [3.64, 0.413, 23.165], [7.141, 0.412, 23.176], [5.396, 8.149, 23.751], [1.428, 4.127, 17.352], [5.33, 3.346, 15.354], [8.728, 10.274, 19.509], [5.703, 8.632, 17.992], [3.651, 9.335, 24.468], [5.505, 2.245, 19.744], [8.9, 1.744, 23.348], [0.255, 0.251, 19.24], [10.316, 7.494, 17.147], [3.554, 1.718, 19.267], [3.66, 5.707, 22.148], [3.653, 6.215, 20.185], [1.898, 1.748, 23.33], [7.285, 6.328, 20.168], [1.888, 7.241, 21.951], [0.23, 4.16, 18.994], [3.504, 1.224, 21.295], [7.246, 1.276, 21.326], [1.719, 7.288, 17.792], [1.906, 2.855, 21.667], [5.41, 4.721, 22.645], [8.825, 3.725, 19.488], [0.138, 0.41, 23.175], [5.39, 7.24, 21.946], [3.649, 6.893, 23.889], [7.64, 6.0, 16.216], [0.145, 9.33, 24.476], [3.819, 2.718, 17.517], [6.625, 0.374, 19.547], [7.139, 9.333, 24.476], [6.711, 8.954, 20.324], [1.909, 4.718, 22.646], [0.15, 6.889, 23.895], [3.664, 3.748, 21.188], [7.164, 5.705, 22.148], [0.136, 3.728, 21.266], [2.154, 0.475, 18.25], [7.24, 1.012, 17.841], [5.398, 9.813, 22.616], [5.705, 1.954, 16.861], [0.272, 8.698, 19.999], [0.681, 7.227, 13.439], [8.616, 8.303, 20.075], [5.415, 2.88, 21.664], [1.895, 8.144, 23.756], [3.257, 1.022, 12.102], [7.543, 1.622, 15.378], [0.152, 1.115, 21.206], [8.902, 7.237, 21.95], [8.893, 9.808, 22.63], [1.967, 7.498, 19.83], [7.243, 9.321, 12.365], [7.657, 9.237, 15.698], [3.551, 4.822, 16.52], [6.984, 3.626, 17.33], [2.584, 3.232, 15.047], [3.58, 8.623, 19.478], [9.742, 8.264, 12.286], [4.931, 9.862, 11.145], [0.035, 7.65, 15.199], [1.572, 2.152, 16.66], [6.588, 0.116, 14.356], [7.578, 4.0, 15.022], [0.882, 6.046, 11.406], [0.879, 7.807, 10.198], [10.246, 1.726, 17.963], [8.909, 0.369, 16.72], [9.82, 2.806, 13.884], [3.648, 9.348, 17.154], [4.11, 3.362, 13.384], [1.766, 2.718, 19.599]]}, "notes_on_the_results": {"known_limit": "Where our DFT code holds a lanthanide's 4f shell in the core, it uses pslibrary's PAW files with an added f projector. That projector was set by agreement with VASP, so a repeat in VASP isn't wholly independent. "}, "run_times": ["melt and quench of 2 cells with the learned potential PET-MAD, 64 runs (164 atoms): 2,121 to 5,505 s each on 4 vCPUs (AMD EPYC, Intel Xeon).", "r²SCAN relaxation in our DFT code, 128 runs (164 atoms): 119 to 1,366 s each on 16 vCPUs (AMD EPYC, Intel Xeon).", "HSE06 single point in our DFT code, 4 runs (164 atoms): 464 to 1,400 s each on 16 vCPUs (AMD EPYC, Intel Xeon)."]}